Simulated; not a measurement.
{"formula": "Mg3TeSe2", "space_group": "Cc", "property": "point defect", "of": {"defect": "interstitial H"}, "method": {"name": "HSE06 supercell at one k-point, with the atoms held where r²SCAN+rVV10 left them after a search in PBEsol, and corrected for its size", "program": "VASP 6.6.1, with our DFT code for the band gap and the permittivities, and pydefect 0.10.1 for the correction", "known_error": "Hydrogen's levels were 0.09 eV from measured ones on average in eight semiconductors, though in wide gaps it came out deep where a shallow state is also seen."}, "notes": ["Charges from +1 to −1 were calculated, in a supercell of 48 atoms whose images lie 11.4 Å apart. There, at one mean-value k-point, away from Γ, VASP relaxed twelve defect structures with PBEsol, and then, with r²SCAN+rVV10, the best at each charge that the defect held. A relaxation stops, often at its first step in the second functional, once it is predicted to gain under 4 meV more in the first or 8 meV in the second, and that gain is counted. One that runs out of steps may have up to 50 meV left. The size correction (after Kumagai and Oba) uses a static permittivity of 6.9 to 7.0 by axis.", "Only its likeliest places were calculated, so a lower one may have been missed. Only the nearest neighbours are listed, so longer bonds may be left out.", "The remaining notes are on the crystal's structure and ground state.", "The gap in r²SCAN+rVV10 is typically 20 to 30% too narrow, by our tests.", "With spin–orbit coupling a gap in r²SCAN+rVV10 is usually too narrow, so it needn't be nearer the real one than the gap without."], "caution": "Some of these results are doubtful; see the notes after them.", "values": {"host_band_gap_eV": 3.24, "stable_charges": [1, -1], "transition_levels": [{"charges": "+1/-1", "above_valence_band_eV": 1.55, "below_conduction_band_eV": 1.7}]}, "structure": {"cell": {"a": 7.461, "b": 12.939, "c": 7.452, "beta": 109.3}, "sites": [["Mg", "4a", 0, 0.0824, 0], ["Mg", "4a", 0.0262, 0.239, 0.5018], ["Mg", "4a", 0.031, 0.4057, 0.0222], ["Te", "4a", 0.3934, 0.086, 0.1308], ["Se", "4a", 0.3928, 0.2544, 0.6339], ["Se", "4a", 0.3947, 0.4175, 0.1332]], "relaxed_in": "r²SCAN+rVV10", "starting_structure": "a calculated one from the Alexandria database"}, "ground_state": {"method": "r²SCAN+rVV10", "program": "our DFT code", "energy_above_hull_meV_per_atom": 27, "magnetic_order": "none"}, "notes_on_the_results": {"notes": ["VASP then ran HSE06 on four of the defect's structures and on the perfect cell, with the atoms held. Those are the states that were stable in r²SCAN or might become so, and the hybrid hasn't tested any other charge. The valence-band top is the perfect cell's highest level, moved by r²SCAN's step from its k-point to the true top, and the gap of 3.2 eV is HSE06's by our DFT code. These values leave out spin–orbit coupling, which narrows the ground state's gap by 0.13 eV.", "As the Fermi level rises through the gap, the defect's charge goes from +1 to −1. (+1/−1) lies 1.55 eV above the valence-band top and 1.70 eV below the conduction-band bottom. It takes more than one electron at once (negative U), and there the charge 0 lies 0.62 eV higher.", "Counting from the valence-band top, the study from r²SCAN+rVV10's energies, in the same gap, has (+1/−1) at 1.47 eV.", "At a charge of +1, it has 1 Te at 1.69 Å. At a charge of −1, it has 3 Mg at 1.97 to 2.06 Å.", "HSE06 often makes so wide a gap too narrow, by a few tenths of an eV or, in the widest, by over 2 eV, so levels may lie further from one edge or both than is given, and one just inside the true gap may be missed."]}, "run_times": {"this_property": ["Our DFT code, r²SCAN single point, 2 runs (12 atoms): 14 s (3×3×3 k-mesh) and 37 s (5×5×5 k-mesh) on 4 vCPUs (AMD EPYC).", "Our DFT code, r²SCAN single point with band energies (12 atoms, 3×3×3 k-mesh, bands at 77 k-points): 17 s on 16 vCPUs (AMD EPYC).", "Our DFT code, r²SCAN single point with band energies, 2 runs (12 atoms): 19 s (3×3×3 k-mesh, bands at 10 k-points) and 27 s (4×4×4 k-mesh, bands at 4 k-points) on 4 vCPUs (AMD EPYC).", "Our DFT code, HSE06 single point with band energies (12 atoms, 3×3×3 k-mesh, bands at 2 k-points): 2.1 min on 16 vCPUs (AMD EPYC).", "Our DFT code, r²SCAN DFPT Γ-point phonons, permittivity and Born charges with their ground state (12 atoms, 3×3×3 k-mesh, further k-points of its own for the field's response): 74 s on 16 vCPUs (AMD EPYC).", "pydefect, finite-size charge corrections, 23 runs: 2 to 4 s each on 4 vCPUs (AMD EPYC), summing to 67 s.", "Its runs, timed or not, include those on the perfect crystal, and the semilocal search for the defect's structures."]}}